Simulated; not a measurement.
{"formula": "Na2SrZrF8", "space_group": "I-4", "property": "spin–orbit splittings at the band edges", "method": {"name": "r²SCAN with spin–orbit coupling", "program": "dft", "known_error": "In our tests on 11 semiconductors with no atom heavier than tellurium, r²SCAN's split-off energies were typically 5% under the measured ones (in Carrier and Wei, arXiv:cond-mat/0403409), while its gaps are usually too narrow, and its spin splittings have had only one test against measurement (Sakano et al., arXiv:1205.3005)."}, "notes": ["The bands, and so the gap, were made self-consistent with spin–orbit coupling, with no atom moved.", "Coordinates of k are in the reciprocal axes of the conventional cell.", "The remaining notes are on the crystal's structure and ground state.", "The gap of a halide in r²SCAN is typically 25 to 35% too narrow, by our tests."], "values": {"r²SCAN_gap_without_the_coupling_eV": 6.95, "r²SCAN_gap_with_the_coupling_eV": 6.94, "valence_top_at": "zone-boundary point k = (0, 0, 1)", "conduction_bottom_at": "zone-boundary point k = (0, 0, 1)", "valence_spin_splitting_meV": 0, "valence_spin_splitting_coefficient_α_eV_Å": "under 0.05", "conduction_spin_splitting_meV": 2, "conduction_spin_splitting_coefficient_α_eV_Å": "under 0.05"}, "structure": {"cell": {"a": 5.581, "c": 10.77}, "sites": [["Na", "2a", 0, 0, 0], ["Na", "2c", 0, 0.5, 0.25], ["Sr", "2b", 0, 0, 0.5], ["Zr", "2d", 0, 0.5, 0.75], ["F", "8g", 0.1541, 0.3082, 0.9029], ["F", "8g", 0.2103, 0.2202, 0.6758]], "relaxed_in": "r²SCAN", "starting_structure": "a calculated one from the Alexandria database"}, "ground_state": {"method": "r²SCAN", "program": "dft", "energy_above_hull_meV_per_atom": 21, "magnetic_order": "none"}, "notes_on_the_results": {"notes": ["Without the coupling, neither edge is a threefold level that lies clear of the other bands, so no split-off energy is given.", "Spins at the valence edge: the band's two branches lie within 1 meV of each other. Near the zone-boundary point k = (0, 0, 1) they have no splitting that is linear in k, or one with a coefficient under 0.05 eV Å.", "Spins at the conduction edge: the band's two branches lie 2.4 meV apart. The edge lies 0.199 Å⁻¹ from the zone-boundary point k = (0, 0, 1), where time reversal makes them meet, and under 1 meV lower than the band there. Near that point they have no splitting that is linear in k, or one with a coefficient under 0.05 eV Å. The fit gives about 0.006, which is too small to be resolved here."]}, "run_times": {"this_property": ["r²SCAN+SOC single point with band energies (12 atoms, 4×4×4 k-mesh, with a search for the band edges over many further k-points): 11 s on 16 vCPUs (AMD EPYC)."]}}